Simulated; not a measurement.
{"property": "capture of carriers at a defect's level", "host": "Hf₀.₅Zr₀.₅O₂ in hafnia's polar orthorhombic form, with Hf and Zr in alternate (001) planes", "formula": "HfZrO4", "space_group": "Pc", "defect": "Ta on a site of Hf next to a vacancy of Hf", "symbol": "Ta_Hf–v_Hf", "level": "(-1/-2)", "method": "Every value is calculated by DFT, and not measured, in our plane-wave PAW DFT code. Each is under its method's name: the screened hybrid HSE06; DD-r²SCAN, which is r²SCAN with a share of 1/ε∞ = 0.205 of unscreened exact exchange; the middle-range hybrid HISS; or plain r²SCAN, whose gap is too narrow. The cell has 144 sites, on r²SCAN's lattice, with one mean-value k-point and smooth cutoffs centred on 510 eV (HSE06 and HISS) and 540 eV (DD-r²SCAN and r²SCAN). Each charge's start came from a search of many sites, shapes and spins in r²SCAN and HSE06, on an earlier build. HSE06 relaxed those starts. To find two states that a downhill path joins, one charge's structure is then given the other charge and relaxed. Each method relaxed both states at those spins, and followed each along the line through the minima, with closed shells kept unpolarised. Lower electronic states were searched for at both minima's structures, and not at the other points. The points take a looser SCF tolerance than the default, which moved a test's energy by under 0.2 meV. Where the carrier leaves its orbital on the defect, the difference of the two curves is extended as a straight line. Levels have Kumagai and Oba's correction (Phys. Rev. B 89, 195205), and count from that method's own band edges. The ions beyond the cell are added, as a second vibration that a point charge displaces, to the relaxation energies, Huang–Rhys factors, light, barriers and cross-sections. Cross-sections follow Alkauskas, Yan and Van de Walle (Phys. Rev. B 90, 075202), on each method's anharmonic curves. All take HSE06's electron–phonon coupling with the bands within 26 meV of the edge, uncorrected for the cell's charge, and a point charge's Sommerfeld factor at HSE06's harmonic mean mass. That analysis is by our own code. There is no spin–orbit coupling, dispersion term, vibrational entropy or narrowing of the gap by vibrations.", "lab_check": {"result": "This kind missed most of the marks that were set before it was compared with measurements. Only its levels passed. The figures are HSE06's, mostly for Si, Ge and GaN, and no gate oxide or silicon nitride was checked.", "levels": "Passed in HSE06 and DD-r²SCAN, and missed in the other two. 55 of 57 were found, and missed by 0.13 eV on average (10% of the gap), and by up to 0.67. DD-r²SCAN's missed by 0.13, HISS's by 0.18 and r²SCAN's by 0.28. Differences within a host missed by 0.14 eV, which is 90% of their mean size, though those over 0.2 eV had the right sign in 93% of pairs. The only three in oxides (Ga₂O₃ and ZnO) were all about 0.4 eV too shallow (34 to 71% of their depth). HSE06's gaps of GaN and AlN are 8% too narrow, and the other hybrids' 5 to 16% too wide. Oxides' gaps may be further off.", "relaxation_energies": "Missed. 20 were too large by 0.17 eV on average (53% of the measured mean), as an offset and not a factor, and the other hybrids' were larger still. In GaN about 0.07 eV of that comes from how the measured ones are defined. Changes within a host were good to 28%, and those over 0.1 eV had the right sign in 96% of pairs. Ten phonon energies were 37% too low, largely as they leave out the ions beyond the cell.", "light": "Missed. All 16 energies were too low, by 0.45 eV on average (17%; DD-r²SCAN's missed by 12% and HISS's by 11%) and by up to 1.3 in ZnO, though changes over 0.2 eV within a host all had the right sign. Ten widths in GaN were within 11% on average, but their order was unreliable.", "cross_sections": "Missed badly. 30 of 44 got a value. The 16 that release under three times their relaxation energy were off by a median factor of 10, and by up to 10⁵. The other 14 were off by a median factor of about 6,000, and by up to 10¹⁰ or more, nearly all too low, as were all 7 at attractive centres.", "barriers": "Missed. The cross-sections' own had a value for only 11, which missed by 0.02 eV on average, or as much as their size. Of the 16 classical barriers on the curves, 8 were under 0.1 eV, and the rest were 0.12 to 2.3 eV. So a high barrier or a small cross-section here doesn't show that the real capture is slow."}, "known_error": "A random sample, of 69 levels of 25 defects, was repeated in HSE06 in a cell about twice as large, at one k-point. In gaps over 2 eV the levels moved by 0.3% of the gap on average, the relaxation energies by 1.5% of their mean and the barriers by 5% of theirs. In narrower gaps those were 1.3%, 7% and 27%, the last mostly in a few cases. Cross-sections typically moved under twofold, but at worst by over 10⁵ (in Ge). By the later, fuller set of those repeats, about one in nine distances between the minima, and one in seven Huang–Rhys factors, moved by 10% or more. Searching 26 crossings in all coordinates changed their barriers by about 20% of their mean, and lowered 5 by over 0.1 eV. In a small cell, VASP's HSE06 repeated 172 sums of the two relaxation energies to 0.3% of their mean in the wider gaps, and to 0.5% in the narrower. In one more it ended in another electronic state, and was 55% higher. A barrier that rests on an extended curve is rough. Searching 61 defects again, with three times the random moves, found a lower state at 7 of their 183 stable charges (4%).", "definitions": "Q is the mass-weighted distance along the straight line from the higher charge's minimum (x = 0) to the lower's (x = 1). A charge's relaxation energy is its energy at the other's structure above its own minimum. Its phonon energy is from the cell's curvature along Q about that minimum, and its Huang–Rhys factor counts the phonons in its relaxation. A barrier on the curves is the least classical energy at which the two states meet, with the carrier at its band's edge. Tunnelling or a crossing off the line can make a real activation energy far lower, and a repulsive centre's field adds to it. Marcus's is (released − λ)²/4λ, for the mean relaxation energy λ, where the two are within twofold. A capture is inverted if it releases more than the final charge's relaxation energy. Light's energies are vertical ones, between the level and that band's edge. They're given where they lie in the gap and both charges keep the carrier on the defect, and don't show that it glows. A width is at half height, for a Gaussian. It takes one vibration along the line for all those in the cell, and so is narrower than they would give wherever soft and stiff ones both take part. A cross-section is for direct capture by many phonons alone, into one final structure, and is the coefficient over √(3kT/m), with the density-of-states mass. It leaves out capture through excited or hydrogen-like states, other vibrations, Auger capture and light, so a real one can be far larger. The carrier is taken to be in its band, though many oxides trap holes by themselves. A host's atom between the sites, with an empty site beside it, has sometimes just swung aside by about 1 Å, with its bonds whole. A small v is a vacancy.", "notes_with_values_in_HSE06_unless_they_name_another_method": ["In this host HSE06 traps a hole with no defect, about 0.35 eV from its band's edge. So a defect binds one only by as much as its level is deeper than that.", "Some of these results are doubtful; see the notes after them."], "band_gap_eV": {"HSE06": 5.62, "DD-r²SCAN": 6.33, "HISS": 6.49, "r²SCAN": 4.47}, "level_above_valence_band_eV": {"HSE06": 5.14, "DD-r²SCAN": 5.49, "HISS": 5.71, "r²SCAN": 1.05}, "distance_between_the_minima_u½Å": {"HSE06": 1.45, "DD-r²SCAN": 1.46, "HISS": 1.44, "r²SCAN": 5.51}, "longest_move_of_an_atom_Å": {"HSE06": 0.11, "DD-r²SCAN": 0.11, "HISS": 0.12, "r²SCAN": 1.03}, "part_of_each_relaxation_energy_from_ions_beyond_the_cell_eV": 0.29, "states": [{"charge": -1, "net_spin_μB": 0, "structure_in_HSE06": "One Ta lies on a 7-fold site of Hf, with 7 O at 1.94 to 2.19 Å. A 7-fold site of Hf is empty, 3.45 Å from the Ta. Of the host's other atoms, these have drawn together: O–O from 2.72 to 1.45 Å. Of the host's other atoms, these have drawn apart: O–Hf from 2.14 to 3.23 Å.", "relaxation_is_a_rough_one_from_an_extended_curve_in": "r²SCAN", "relaxation_energy_eV": {"HSE06": 0.87, "DD-r²SCAN": 0.93, "HISS": 1.0, "r²SCAN": 1.75}, "phonon_energy_meV": {"HSE06": 49, "DD-r²SCAN": 51, "HISS": 55, "r²SCAN": 78}, "Huang_Rhys_factor": {"HSE06": 15.0, "DD-r²SCAN": 16.0, "HISS": 17.0, "r²SCAN": 22.0}}, {"charge": -2, "net_spin_μB": 1, "structure_in_HSE06": "One Ta lies on a 7-fold site of Hf, with 7 O at 2.02 to 2.21 Å. A 7-fold site of Hf is empty, 3.47 Å from the Ta. Of the host's other atoms, these have drawn together: O–O from 2.72 to 1.45 Å. Of the host's other atoms, these have drawn apart: O–Hf from 2.14 to 3.21 Å.", "relaxation_is_a_rough_one_from_an_extended_curve_in": "r²SCAN", "relaxation_energy_eV": {"HSE06": 0.74, "DD-r²SCAN": 0.83, "HISS": 0.95, "r²SCAN": 4.09}, "phonon_energy_meV": {"HSE06": 46, "DD-r²SCAN": 49, "HISS": 53, "r²SCAN": 48}, "Huang_Rhys_factor": {"HSE06": 13.0, "DD-r²SCAN": 15.0, "HISS": 16.0, "r²SCAN": 83.0}}], "electron_capture": {"reaction": "Ta_Hf–v_Hf(-1) + e⁻ → Ta_Hf–v_Hf(-2)", "centre": "repulsive", "energy_released_eV": {"HSE06": 0.48, "DD-r²SCAN": 0.84, "HISS": 0.79, "r²SCAN": 3.41}, "barrier_rests_on_an_extended_curve_in": "r²SCAN", "barrier_on_the_curves_eV": {"HSE06": 0.03, "DD-r²SCAN": 0.0, "HISS": 0.01, "r²SCAN": 0.06}, "Marcus's_barrier_eV": {"HSE06": 0.03, "DD-r²SCAN": 0.0, "HISS": 0.01}, "absorbed_light_that_frees_the_carrier_eV": {"HSE06": 1.35, "DD-r²SCAN": 1.77, "HISS": 1.79}, "direct_multiphonon_cross_section_at_300_K_cm²": {"HSE06": 2.3e-16, "DD-r²SCAN": 6.2e-16, "HISS": 3.8e-16}, "its_range_among_the_hybrids_in_decades": 0.4, "in_HSE06": {"coupling_eV_per_u½Å": 0.077, "coupling_taken_at": "Ta_Hf–v_Hf(-2)", "Sommerfeld_factor_at_300_K": 0.015, "coefficient_at_300_K_cm³_per_s": 2e-09, "cross_section_cm²": {"150 K": 6.8e-17, "450 K": 3.9e-16}, "its_activation_energy_near_300_K_eV": 0.04}}, "hole_capture": {"reaction": "Ta_Hf–v_Hf(-2) + h⁺ → Ta_Hf–v_Hf(-1)", "centre": "attractive", "energy_released_eV": {"HSE06": 5.14, "DD-r²SCAN": 5.49, "HISS": 5.71, "r²SCAN": 1.05}, "barrier_rests_on_an_extended_curve_in": "r²SCAN", "barrier_on_the_curves_eV": {"HSE06": "over 2.5", "DD-r²SCAN": "over 2.5", "HISS": "over 2.5"}, "Marcus's_barrier_eV": {"HSE06": "over 2.5", "DD-r²SCAN": "over 2.5", "HISS": "over 2.5"}, "emitted_light_eV": {"HSE06": 4.27, "DD-r²SCAN": 4.56, "HISS": 4.7}, "its_width_at_0_K_eV": {"HSE06": 0.54, "DD-r²SCAN": 0.56, "HISS": 0.59}, "absorbed_light_that_frees_the_carrier_eV": {"DD-r²SCAN": 6.32}, "doubts_on_the_cross_section": "In HSE06 the capture releases over three times its relaxation energy, where one vibration gives far too little, and other routes usually take over. An attractive centre often captures much faster through its hydrogen-like states.", "direct_multiphonon_cross_section_at_300_K_cm²": {"HSE06": "under 1e-24", "DD-r²SCAN": "under 1e-24", "HISS": "under 1e-24"}, "in_HSE06": {"coupling_eV_per_u½Å": 0.019, "coupling_taken_at": "Ta_Hf–v_Hf(-1)", "Sommerfeld_factor_at_300_K": 18.0}}, "agreement_between_methods": {"the_level_lies": {"in the gap's upper half": "HSE06, DD-r²SCAN and HISS", "in the gap's lower half": "r²SCAN"}, "the_lower_barrier_on_the_curves_is": {"the electron's": "HSE06, DD-r²SCAN, HISS and r²SCAN"}, "the_electron's_capture_is": {"not inverted": "HSE06, HISS and r²SCAN", "inverted": "DD-r²SCAN"}, "the_hole's_capture_is": {"inverted": "HSE06, DD-r²SCAN and HISS", "not inverted": "r²SCAN"}, "range_of_λ_among_the_hybrids_as_percent_of_its_mean": 19}, "atoms_in_HSE06": {"orbital_that_takes_the_carrier": "By Löwdin's projections at x = 0.5 and one k-point, which can make like atoms differ, it has 60% on Ta1 (mostly d), and 3% on the half of the atoms that is furthest from the defect.", "bonds_and_near_distances_that_change_most_Å_from_-1_to_-2": ["O2–O4 2.642 → 2.761", "Zr4–O3 2.246 → 2.128", "O3–Ta1 1.968 → 2.074", "Zr1–O2 2.220 → 2.117", "O2–O6 3.520 → 3.604", "O2–Ta1 1.945 → 2.025", "O2–O1 3.900 → 3.969", "O4–Ta1 1.990 → 2.055", "Hf1–O3 2.188 → 2.123"], "shortest_distances_between_a_vacancy's_neighbours_Å": ["O–O 1.45 → 1.45 (2.72 in the perfect crystal)", "O–O 2.64 → 2.76 (2.53 in the perfect crystal)", "O–O 2.73 → 2.73 (2.53 in the perfect crystal)", "O–O 2.77 → 2.76 (2.53 in the perfect crystal)", "O–O 2.86 → 2.85 (2.54 in the perfect crystal)", "O–O 2.93 → 2.91 (2.66 in the perfect crystal)"], "columns": "atom | place at x = 0, in Å from the defect's middle | move to x = 1, in Å | moments at x = 0 and 1, in μB | Bader charges likewise", "nearest_atoms": ["Ta1 | 1.29 -1.15 -0.01 | 0.03 0.00 0.03 | 0.00 0.66 | 3.10 2.72", "O1 | -1.25 2.60 -0.85 | -0.01 0.01 0.00 | 0.00 0.00 | -0.65 -0.65", "O2 | 0.09 -0.36 1.30 | -0.04 -0.03 0.10 | 0.00 0.03 | -1.28 -1.31", "O3 | 0.52 -2.86 -0.58 | -0.06 -0.04 -0.08 | 0.00 0.02 | -1.34 -1.36", "O4 | -0.01 -0.43 -1.34 | -0.01 0.01 -0.02 | 0.00 0.02 | -1.30 -1.32", "O5 | 2.36 0.18 -1.20 | 0.06 0.00 -0.04 | 0.00 0.02 | -1.36 -1.38", "O6 | 0.18 2.38 -0.90 | -0.01 0.01 0.01 | 0.00 0.00 | -0.80 -0.80", "O7 | 3.04 -2.15 -0.69 | 0.01 -0.03 -0.04 | 0.00 0.01 | -1.36 -1.37", "O8 | 1.88 -2.24 1.74 | 0.01 0.00 0.02 | 0.00 0.01 | -1.35 -1.36", "O9 | 2.59 0.10 1.23 | 0.01 0.05 0.04 | 0.00 0.02 | -1.37 -1.38", "O10 | -2.81 0.09 1.33 | -0.01 0.00 0.00 | 0.00 0.00 | -1.30 -1.30", "O11 | -0.76 2.09 2.26 | 0.01 0.03 -0.03 | 0.00 0.00 | -1.27 -1.27", "O12 | -3.02 -0.02 -1.39 | 0.00 0.01 0.00 | 0.00 0.00 | -1.31 -1.31", "Zr1 | -1.63 -1.12 2.48 | 0.01 0.01 0.00 | 0.00 0.02 | 2.74 2.72", "Zr2 | -1.63 -1.17 -2.46 | 0.02 0.01 0.01 | 0.00 0.02 | 2.75 2.73", "Zr3 | 0.96 1.10 -2.56 | 0.00 -0.03 0.03 | 0.00 0.02 | 2.75 2.73", "Zr4 | 1.01 -3.88 -2.52 | -0.02 0.03 0.03 | 0.00 0.02 | 2.73 2.72", "Hf1 | -1.30 -3.89 0.07 | 0.01 0.01 -0.01 | 0.00 0.01 | 2.77 2.76"]}, "curves_in_HSE06": {"columns": "x | Q in u½Å | the cell's energy in eV above its own minimum, of Ta_Hf–v_Hf(-1) | of Ta_Hf–v_Hf(-2). Brackets mark a point that the curve leaves out, as one charge's electrons are changing their state there or before it, and a dash one that wasn't obtained.", "points": ["-2.00 | -2.89 | 2.611 | –", "-1.49 | -2.15 | 1.409 | –", "-0.99 | -1.43 | 0.608 | –", "-0.48 | -0.70 | 0.144 | (0.741)", "0.00 | 0.00 | 0.000 | 0.457", "0.25 | 0.36 | 0.037 | 0.278", "0.50 | 0.72 | 0.149 | 0.129", "0.75 | 1.08 | 0.332 | 0.033", "1.00 | 1.45 | 0.587 | 0.000", "1.52 | 2.19 | 1.340 | 0.148", "2.04 | 2.94 | 2.397 | 0.607", "2.56 | 3.71 | 3.786 | 1.406", "3.11 | 4.50 | 5.571 | 2.609"]}, "host_crystal": {"primitive_cell_Å": ["0.0000 5.0511 0.0000", "-0.0077 0.0000 5.0781", "5.2654 0.0000 -0.0080"], "supercell_matrix": [[-2, 1, -1], [1, -2, -1], [-1, -2, 1]], "nearest_image_Å": 12.5, "means_over_directions_in_r²SCAN": {"optical_permittivity": 4.88, "static_permittivity": 23.6, "mean_longitudinal_optical_phonon_meV": 83}, "masses_of_one_band_and_valley_in_HSE06": {"electron": {"density_of_states": 1.8, "harmonic_mean": 1.8}, "hole": {"density_of_states": 2.5, "harmonic_mean": 1.7}}}, "notes_on_the_results": {"notes_with_values_in_HSE06_unless_they_name_another_method": ["This Ta_Hf–v_Hf(-2) lies 3.18 eV above the lowest that was found at that charge, and so is metastable. The level between the two charges' lowest states is at 1.96 eV from the valence band's edge.", "Ta_Hf–v_Hf(-2) is never the lowest charge (a negative U), by at least 0.20 eV: -1 and -3 are equal at 1.76 eV from the valence band's edge.", "In r²SCAN an atom ended over 0.25 Å from its start, so the values are for another structure than HSE06's.", "In r²SCAN a curve has a hump between the minima, so the straight line is a poor path, and its barriers, phonon energies and cross-sections may be far off."]}, "run_times": ["HSE06 relaxation and search for lower electronic states in our DFT code, 4 runs (143 atoms): 30 to 43 s each on one H100.", "HSE06 in our DFT code: both charges' relaxations, the points of both curves, and the searches for lower electronic states (143 atoms): 238 s on one H100.", "HSE06 relaxation of the perfect supercell, and band edges in the primitive cell, in our DFT code (144 atoms): 24 s on one H200.", "HSE06 electron–phonon couplings with the band edges in our DFT code (143 atoms): 173 s on one H100.", "DD-r²SCAN in our DFT code: both charges' relaxations, the points of both curves, and the searches for lower electronic states (143 atoms): 288 s on one H100.", "DD-r²SCAN relaxation of the perfect supercell, and band edges in the primitive cell, in our DFT code (144 atoms): 24 s on one H200.", "HISS in our DFT code: both charges' relaxations, the points of both curves, and the searches for lower electronic states (143 atoms): 378 s on one H100.", "HISS relaxation of the perfect supercell, and band edges in the primitive cell, in our DFT code (144 atoms): 34 s on one H200.", "r²SCAN in our DFT code: both charges' relaxations, the points of both curves, and the searches for lower electronic states (143 atoms): 1,885 s on 32 vCPUs (Intel Xeon Platinum 8488C).", "r²SCAN relaxation of the perfect supercell, and band edges in the primitive cell, in our DFT code (144 atoms): 17 s on 32 vCPUs (AMD EPYC)."]}